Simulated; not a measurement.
{"formula": "C10H18CaO5", "space_group": "P-1", "property": "relaxed structure and formation energy", "method": {"name": "r²SCAN+rVV10", "program": "dft", "known_error": "On molecular and organic crystals with hydrogen in our tests, none with a Hubbard U, it put 14 formation energies 0.1 eV per atom below their measured enthalpies, and made volumes 5% too small, on average. Its competing phases and elements may have used any of our builds. Put on one zero, their energies agreed within 0.13 meV per atom in nine of ten, but about one magnetic run in fifty ended in another state."}, "notes": ["The hull is built from a list of measured and predicted phases of these elements, in the same method. Most of those were relaxed by a learned potential and then loosely by DFT, which in a few left the potential's cell as it was.", "The formation energy leaves out zero-point energy, which matters with so much hydrogen.", "An organic compound can lie far above the hull and still keep, since its bonds change only over high barriers.", "The groups are judged by their atoms' distances, and leave out bonds to metals.", "A label such as H1 counts that element's sites, in the structure's order.", "The formation energy is relative to fcc Ca, H₂ molecules, graphite and O₂ molecules.", "Our list of phases has no other structure of this formula, so none was compared.", "The gap in r²SCAN+rVV10 is typically 20 to 30% too narrow, by our tests."], "caution": "Some of these results are doubtful; see the notes after them.", "structure": {"cell": {"a": 5.872, "b": 6.712, "c": 15.573, "alpha": 71.84, "beta": 85.34, "gamma": 81.05}, "sites": [["Ca", "2i", 0.0998, 0.2734, 0.4488], ["H", "2i", -0.0437, 0.858, 0.2069], ["H", "2i", 0.0324, 0.759, 0.8929], ["H", "2i", -0.0077, 0.8116, 0.049], ["H", "2i", 0.0743, 0.7113, 0.7356], ["H", "2i", 0.2036, 0.5154, 0.9378], ["H", "2i", 0.1394, 0.618, 0.2493], ["H", "2i", 0.166, 0.569, 0.0937], ["H", "2i", 0.2379, 0.4653, 0.7813], ["H", "2i", 0.2368, 1.0496, 0.2554], ["H", "2i", 0.3165, 0.9425, 0.9411], ["H", "2i", 0.3617, 0.8879, 0.7862], ["H", "2i", 0.2743, 0.9981, 0.0963], ["H", "2i", 0.4206, 0.8096, 0.2929], ["H", "2i", 0.3688, 0.374, 0.5691], ["H", "2i", 0.5297, 0.643, 0.8305], ["H", "2i", 0.4885, 0.699, 0.9856], ["H", "2i", 0.4511, 0.7565, 0.1393], ["H", "2i", 0.4681, 0.7042, 0.5014], ["C", "2i", 0.1226, 0.8265, 0.3753], ["C", "2i", 0.2116, 0.6851, 0.9064], ["C", "2i", 0.1375, 0.7883, 0.218], ["C", "2i", 0.172, 0.7388, 0.062], ["C", "2i", 0.2511, 0.6345, 0.7513], ["C", "2i", 0.2391, 0.8785, 0.2827], ["C", "2i", 0.309, 0.7728, 0.9726], ["C", "2i", 0.3515, 0.7189, 0.8176], ["C", "2i", 0.2704, 0.8278, 0.1275], ["C", "2i", 0.3881, 0.6575, 0.6628], ["O", "2i", 0.0906, 0.6378, 0.4158], ["O", "2i", 0.0587, 0.9705, 0.4121], ["O", "2i", 0.2865, 0.6279, 0.5988], ["O", "2i", 0.4053, 0.2572, 0.5434], ["O", "2i", 0.4103, 0.3017, 0.3436]], "relaxed_in": "r²SCAN+rVV10", "before_relaxation": {"source": "a measured one from the Crystallography Open Database", "space_group": "P-1", "cell": {"a": 5.863, "b": 6.836, "c": 16.059, "alpha": 79.34, "beta": 81.32, "gamma": 82.83}, "sites": [["Ca", "2i", 0.1006, 0.2749, 0.4406], ["H", "2i", 0.051, 0.8781, 0.2191], ["H", "2i", 0.053, 0.8226, 0.9188], ["H", "2i", 0.064, 0.8471, 0.0733], ["H", "2i", 0.073, 0.817, 0.7607], ["H", "2i", 0.117, 0.586, 0.9388], ["H", "2i", 0.122, 0.6433, 0.2451], ["H", "2i", 0.132, 0.6111, 0.0962], ["H", "2i", 0.136, 0.58, 0.7756], ["H", "2i", 0.365, 0.9475, 0.2844], ["H", "2i", 0.399, 0.8717, 0.97], ["H", "2i", 0.405, 0.852, 0.8229], ["H", "2i", 0.407, 0.9059, 0.127], ["H", "2i", 0.434, 0.7131, 0.3105], ["H", "2i", 0.4407, 0.4045, 0.4931], ["H", "2i", 0.459, 0.614, 0.8407], ["H", "2i", 0.459, 0.6348, 0.9917], ["H", "2i", 0.47, 0.6702, 0.1512], ["H", "2i", 0.4807, 0.8258, 0.5004], ["C", "2i", 0.132, 0.8126, 0.381], ["C", "2i", 0.183, 0.7158, 0.9211], ["C", "2i", 0.184, 0.7753, 0.2281], ["C", "2i", 0.195, 0.7418, 0.077], ["C", "2i", 0.204, 0.71, 0.7632], ["C", "2i", 0.304, 0.8154, 0.299], ["C", "2i", 0.33, 0.743, 0.9884], ["C", "2i", 0.334, 0.724, 0.8363], ["C", "2i", 0.34, 0.7761, 0.1433], ["C", "2i", 0.353, 0.728, 0.677], ["O", "2i", 0.092, 0.629, 0.4152], ["O", "2i", 0.102, 0.964, 0.4179], ["O", "2i", 0.233, 0.687, 0.6159], ["O", "2i", 0.4269, 0.2742, 0.5317], ["O", "2i", 0.438, 0.276, 0.3315]]}}, "values": {"formation_energy_eV_per_atom": -0.631, "energy_above_hull_meV_per_atom": 56, "cohesive_energy_eV_per_atom": 4.62, "band_gap_eV": 5.66, "gap_is_direct": false, "least_direct_gap_eV": 5.67, "density_g_per_cm3": 1.49, "volume_Å3_per_atom": 8.47, "magnetic_order": "none", "covalent_groups_of_non_metals_per_formula_unit": {"C10H16O4": 1, "H2O": 1}, "dimensions_of_bonding": 3, "is_polar": false, "nearest_neighbours_Å": {"H–O": 0.97, "H–C": 1.09, "C–O": 1.25, "Ca–O": 2.33}, "neighbours": {"Ca": "7 O at 2.33 to 2.50 Å", "H1, H2, H3, H4, H5, H6, H7, H8, H9, H10, H11, H12, H13, H15, H16 and H17": "1 C at 1.09 to 1.10 Å", "H14 and H18": "1 O at 0.97 to 0.98 Å, facing 1 O at 1.77 to 1.88 Å (O–H···O 168 to 170°)", "C1 and C10": "2 O at 1.25 to 1.28 Å (121 to 124° apart) and 1 C at 1.51 to 1.52 Å", "C2, C3, C4, C5, C6, C7, C8 and C9": "2 H at 1.09 to 1.10 Å (105 to 107° apart) and 2 C at 1.51 to 1.53 Å (C–C–C 112 to 115°)", "O1 and O2": "1 C at 1.26 to 1.27 Å and 2 Ca at 2.33 to 2.50 Å", "O3 and O5": "1 C at 1.25 to 1.28 Å and 1 Ca at 2.34 to 2.37 Å", "O4": "2 H at 0.97 and 0.98 Å (105° apart) and 1 Ca at 2.38 Å"}, "shortest_distances_of_other_pairs_Å": {"Ca–Ca": 3.84}, "lowest_mixture_of_other_formulas": [{"formula": "CH4", "space_group": "I-43m", "share_of_atoms": 0.515, "formation_energy_eV_per_atom": -0.258, "structure_is_from": "the Materials Project"}, {"formula": "CaCO3·6H2O", "space_group": "C2/c", "share_of_atoms": 0.226, "formation_energy_eV_per_atom": -1.38, "structure_is_from": "the Materials Project"}, {"formula": "C", "share_of_atoms": 0.162}, {"formula": "CaCO3", "space_group": "Pnma", "share_of_atoms": 0.098, "formation_energy_eV_per_atom": -2.484, "structure_is_from": "the Materials Project"}], "energy_above_that_mixture_meV_per_atom": 56}, "measured": ["The calculation began from the structure of COD 1568591 (Lopresti et al., Crystals, 2023, doi:10.3390/cryst13020261)."], "notes_on_the_results": {"notes": ["DFT reaches this structure both by itself and after a learned potential has taken the relaxation's first steps. No distortion of lower symmetry was looked for, except any that an order of spins or orbitals brings, so the crystal may be unstable against one.", "The crystal's relaxation moved far from the starting structure.", "Its volume ends 7% smaller than in the measured structure from which it began.", "Through its 7 O, Ca shares edges with 2 Ca. That count leaves out C.", "No moments survive from a start with parallel spins.", "The band gap is indirect, from the zone-boundary point k = (0.5, 0.5, 0) to the zone-boundary point k = (0.5, 0.5, 0.5). At their nearest, the two edges' k-points lie 0.21 Å⁻¹ apart. The least direct gap lies at the zone-boundary point k = (0.5, 0.5, 0.5). Here k is in the reciprocal axes of the conventional cell."]}, "run_times": {"relaxation_and_ground_state": ["The learned potential PET-MAD, first guess at the structure, which DFT may not use (68 atoms): 66 s on 4 vCPUs (AMD EPYC).", "r²SCAN+rVV10 single point, 3 runs (68 atoms): from 16 s (16 k-points, spin-polarised) to 30 s (72 k-points) on 16 vCPUs (AMD EPYC), summing to 62 s.", "r²SCAN+rVV10 relaxation, 4 runs (68 atoms): from 11 s (12 k-points, 2 steps) to 26 s (12 k-points, 14 steps) on 16 vCPUs (AMD EPYC), summing to 79 s.", "r²SCAN+rVV10 single point with band energies, 2 runs (68 atoms, 18 k-points): 17 s (bands at 38 k-points) and 39 s (bands at 83 k-points) on 16 vCPUs (AMD EPYC).", "Together these used 57 vCPU-minutes."]}}